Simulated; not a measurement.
{"series": "Core levels of the products of the adsorption of the methylchlorosilanes on bare AlN(10-10)", "what_changes": "the number of Cl", "about": "These values are gathered from the members' own records, and the series may have further members that aren't given here. A pair of members is compared in the methods that have both. The methods disagree on it if two put it in opposite orders, each by more than any stated margin, and it's otherwise too close to tell if one is within that margin. Signs are counted likewise. A percentage is null where the mean size is within the margin. Agreement between methods doesn't show that they're right.", "quantities": [{"quantity": "Si 2p3/2 binding energy from the clean face's vacuum level, in eV", "methods_and_checks": ["Plane-wave PAW DFT in VASP 6.6.1, as the difference of total energies with and without a core hole, corrected on a surface for the hole's periodic images. Each functional takes the same structure, which r²SCAN+rVV10 in our DFT code relaxed, mostly from a learned potential's proposal. Each element's binding energies are tied to one measured line, so the functionals' agreement on their size shows little, and it's their changes between members that test them. The runs have a frozen core, and on our test molecules r²SCAN's 2p shifts of Al, Si, P and S were on average 6 to 7% larger than all-electron PySCF's, by up to 0.6 eV, and some metals' were off by as large a share or more. A small shift whose initial- and final-state parts nearly cancel can be off by a larger one. A member with unlike atoms of an element gives the sort that its note names. Unless the quantity names an element, that atom can be of another element from one member to the next, as the one that binds comes first. Outside metals each face has its own zero, its vacuum level, so a change of binding energy between faces includes that of their potentials, and spectra wouldn't show it as it stands. Members can differ in their site and coverage, and their own records have the known errors."], "members": [{"member": "SiMe4", "note": "2p3/2 of Si in C3H9Si, bonded to 3 C, and to N of the surface; its sort is unchecked against measurements", "r²SCAN": 105.85, "HSE06": 105.84, "PBEsol": 105.82}, {"member": "SiMe3Cl", "note": "2p3/2 of Si in C3H9Si, bonded to 3 C, and to N of the surface; its sort is unchecked against measurements", "r²SCAN": 105.84, "HSE06": 105.83, "PBEsol": 105.82}, {"member": "SiCl4", "note": "2p3/2 of Si in Cl3Si, bonded to 3 Cl, and to N of the surface; its sort is unchecked against measurements", "r²SCAN": 108.29, "HSE06": 108.37, "PBEsol": 108.09}], "agreement": {"margin": 0.1, "all methods": {"on_each_member's_sign": {"agree": 3, "disagree": 0}, "on_each_pair's_order": {"agree": 2, "disagree": 0, "too_close_to_tell": 1}}, "HSE06 against r²SCAN": {"on_each_member's_sign": {"agree": 3, "disagree": 0}, "on_each_pair's_order": {"agree": 2, "disagree": 0, "too_close_to_tell": 1}, "mean_difference": 0.02, "mean_absolute_difference_as_percent_of_the_mean_size": 0.0, "mean_absolute_difference_in_changes_between_members_as_percent_of_their_mean_size": 3.7}, "PBEsol against r²SCAN": {"on_each_member's_sign": {"agree": 3, "disagree": 0}, "on_each_pair's_order": {"agree": 2, "disagree": 0, "too_close_to_tell": 1}, "mean_difference": -0.0833, "mean_absolute_difference_as_percent_of_the_mean_size": 0.1, "mean_absolute_difference_in_changes_between_members_as_percent_of_their_mean_size": 7.3}}}, {"quantity": "shift of the named atom's line from the free molecule's, in eV", "methods_and_checks": ["Plane-wave PAW DFT in VASP 6.6.1, as the difference of total energies with and without a core hole, corrected on a surface for the hole's periodic images. Each functional takes the same structure, which r²SCAN+rVV10 in our DFT code relaxed, mostly from a learned potential's proposal. Each element's binding energies are tied to one measured line, so the functionals' agreement on their size shows little, and it's their changes between members that test them. The runs have a frozen core, and on our test molecules r²SCAN's 2p shifts of Al, Si, P and S were on average 6 to 7% larger than all-electron PySCF's, by up to 0.6 eV, and some metals' were off by as large a share or more. A small shift whose initial- and final-state parts nearly cancel can be off by a larger one. A member with unlike atoms of an element gives the sort that its note names. Unless the quantity names an element, that atom can be of another element from one member to the next, as the one that binds comes first. Outside metals each face has its own zero, its vacuum level, so a change of binding energy between faces includes that of their potentials, and spectra wouldn't show it as it stands. Members can differ in their site and coverage, and their own records have the known errors."], "members": [{"member": "SiMe4", "note": "2p3/2 of Si in C3H9Si, bonded to 3 C, and to N of the surface; counted from free SiMe4's Si bonded to 4 C; its sort is unchecked against measurements", "r²SCAN": 0.15, "HSE06": 0.12, "PBEsol": 0.09}, {"member": "SiMe3Cl", "note": "2p3/2 of Si in C3H9Si, bonded to 3 C, and to N of the surface; counted from free SiMe3Cl's Si bonded to 3 C and Cl; its sort is unchecked against measurements", "r²SCAN": -1.07, "HSE06": -1.11, "PBEsol": -1.08}, {"member": "SiCl4", "note": "2p3/2 of Si in Cl3Si, bonded to 3 Cl, and to N of the surface; counted from free SiCl4's Si bonded to 4 Cl; its sort is unchecked against measurements", "r²SCAN": -1.91, "HSE06": -1.91, "PBEsol": -1.9}], "agreement": {"margin": 0.1, "all methods": {"on_each_member's_sign": {"agree": 2, "disagree": 0, "too_close_to_tell": 1}, "on_each_pair's_order": {"agree": 3, "disagree": 0}}, "HSE06 against r²SCAN": {"on_each_member's_sign": {"agree": 3, "disagree": 0}, "on_each_pair's_order": {"agree": 3, "disagree": 0}, "mean_difference": -0.0233, "mean_absolute_difference_as_percent_of_the_mean_size": 2.2, "mean_absolute_difference_in_changes_between_members_as_percent_of_their_mean_size": 1.9}, "PBEsol against r²SCAN": {"on_each_member's_sign": {"agree": 2, "disagree": 0, "too_close_to_tell": 1}, "on_each_pair's_order": {"agree": 3, "disagree": 0}, "mean_difference": -0.02, "mean_absolute_difference_as_percent_of_the_mean_size": 2.6, "mean_absolute_difference_in_changes_between_members_as_percent_of_their_mean_size": 3.4}}}, {"quantity": "C 1s binding energy from the clean face's vacuum level, in eV", "methods_and_checks": ["Plane-wave PAW DFT in VASP 6.6.1, as the difference of total energies with and without a core hole, corrected on a surface for the hole's periodic images. Each functional takes the same structure, which r²SCAN+rVV10 in our DFT code relaxed, mostly from a learned potential's proposal. Each element's binding energies are tied to one measured line, so the functionals' agreement on their size shows little, and it's their changes between members that test them. The runs have a frozen core, and on our test molecules r²SCAN's 2p shifts of Al, Si, P and S were on average 6 to 7% larger than all-electron PySCF's, by up to 0.6 eV, and some metals' were off by as large a share or more. A small shift whose initial- and final-state parts nearly cancel can be off by a larger one. A member with unlike atoms of an element gives the sort that its note names. Unless the quantity names an element, that atom can be of another element from one member to the next, as the one that binds comes first. Outside metals each face has its own zero, its vacuum level, so a change of binding energy between faces includes that of their potentials, and spectra wouldn't show it as it stands. Members can differ in their site and coverage, and their own records have the known errors."], "members": [{"member": "SiMe4", "note": "1s of C in CH3, bonded to 3 H, and to Al of the surface; its sort is unchecked against measurements", "r²SCAN": 287.82, "HSE06": 287.82, "PBEsol": 287.94}, {"member": "SiMe3Cl", "note": "1s of C in C3H9Si, bonded to 3 H and Si, and to Al of the surface; its sort is unchecked against measurements", "r²SCAN": 289.75, "HSE06": 289.75, "PBEsol": 289.77}], "agreement": {"margin": 0.1, "all methods": {"on_each_member's_sign": {"agree": 2, "disagree": 0}, "on_each_pair's_order": {"agree": 1, "disagree": 0}}, "HSE06 against r²SCAN": {"on_each_member's_sign": {"agree": 2, "disagree": 0}, "on_each_pair's_order": {"agree": 1, "disagree": 0}, "mean_difference": 0.0, "mean_absolute_difference_as_percent_of_the_mean_size": 0.0, "mean_absolute_difference_in_changes_between_members_as_percent_of_their_mean_size": 0.0}, "PBEsol against r²SCAN": {"on_each_member's_sign": {"agree": 2, "disagree": 0}, "on_each_pair's_order": {"agree": 1, "disagree": 0}, "mean_difference": 0.07, "mean_absolute_difference_as_percent_of_the_mean_size": 0.0, "mean_absolute_difference_in_changes_between_members_as_percent_of_their_mean_size": 5.2}}}, {"quantity": "shift from the substrate's own line, of a surface atom that the species has changed, in eV", "methods_and_checks": ["Plane-wave PAW DFT in VASP 6.6.1, as the difference of total energies with and without a core hole, corrected on a surface for the hole's periodic images. Each functional takes the same structure, which r²SCAN+rVV10 in our DFT code relaxed, mostly from a learned potential's proposal. Each element's binding energies are tied to one measured line, so the functionals' agreement on their size shows little, and it's their changes between members that test them. The runs have a frozen core, and on our test molecules r²SCAN's 2p shifts of Al, Si, P and S were on average 6 to 7% larger than all-electron PySCF's, by up to 0.6 eV, and some metals' were off by as large a share or more. A small shift whose initial- and final-state parts nearly cancel can be off by a larger one. A member with unlike atoms of an element gives the sort that its note names. Unless the quantity names an element, that atom can be of another element from one member to the next, as the one that binds comes first. Outside metals each face has its own zero, its vacuum level, so a change of binding energy between faces includes that of their potentials, and spectra wouldn't show it as it stands. Members can differ in their site and coverage, and their own records have the known errors."], "members": [{"member": "SiMe4", "note": "2p3/2 of surface Al bonded to 3 N, and to C of the species; the mean of 1 at 0.32 and 1 at 0.70 in r²SCAN; its sort is unchecked against measurements", "r²SCAN": 0.51, "HSE06": 0.54, "PBEsol": 0.47}, {"member": "SiMe3Cl", "note": "2p3/2 of surface Al bonded to 3 N, and to Cl of the species; its sort is unchecked against measurements", "r²SCAN": 1.07, "HSE06": 1.09, "PBEsol": 0.99}, {"member": "SiCl4", "note": "2p3/2 of surface Al bonded to 3 N, and to Cl of the species; the mean of 1 at 0.44 and 1 at 1.20 in r²SCAN; its sort is unchecked against measurements", "r²SCAN": 0.82, "HSE06": 0.84, "PBEsol": 0.76}], "agreement": {"margin": 0.1, "all methods": {"on_each_member's_sign": {"agree": 3, "disagree": 0}, "on_each_pair's_order": {"agree": 3, "disagree": 0}}, "HSE06 against r²SCAN": {"on_each_member's_sign": {"agree": 3, "disagree": 0}, "on_each_pair's_order": {"agree": 3, "disagree": 0}, "mean_difference": 0.0233, "mean_absolute_difference_as_percent_of_the_mean_size": 2.9, "mean_absolute_difference_in_changes_between_members_as_percent_of_their_mean_size": 1.8}, "PBEsol against r²SCAN": {"on_each_member's_sign": {"agree": 3, "disagree": 0}, "on_each_pair's_order": {"agree": 3, "disagree": 0}, "mean_difference": -0.06, "mean_absolute_difference_as_percent_of_the_mean_size": 7.5, "mean_absolute_difference_in_changes_between_members_as_percent_of_their_mean_size": 7.1}}}, {"quantity": "Cl 2p3/2 binding energy from the clean face's vacuum level, in eV", "methods_and_checks": ["Plane-wave PAW DFT in VASP 6.6.1, as the difference of total energies with and without a core hole, corrected on a surface for the hole's periodic images. Each functional takes the same structure, which r²SCAN+rVV10 in our DFT code relaxed, mostly from a learned potential's proposal. Each element's binding energies are tied to one measured line, so the functionals' agreement on their size shows little, and it's their changes between members that test them. The runs have a frozen core, and on our test molecules r²SCAN's 2p shifts of Al, Si, P and S were on average 6 to 7% larger than all-electron PySCF's, by up to 0.6 eV, and some metals' were off by as large a share or more. A small shift whose initial- and final-state parts nearly cancel can be off by a larger one. A member with unlike atoms of an element gives the sort that its note names. Unless the quantity names an element, that atom can be of another element from one member to the next, as the one that binds comes first. Outside metals each face has its own zero, its vacuum level, so a change of binding energy between faces includes that of their potentials, and spectra wouldn't show it as it stands. Members can differ in their site and coverage, and their own records have the known errors."], "members": [{"member": "SiMe3Cl", "note": "2p3/2 of Cl, bonded to Al of the surface; its sort is unchecked against measurements", "r²SCAN": 203.49, "HSE06": 203.42, "PBEsol": 203.54}, {"member": "SiCl4", "note": "2p3/2 of Cl in Cl3Si, bonded to Si, and to Al of the surface; its sort is unchecked against measurements", "r²SCAN": 205.49, "HSE06": 205.45, "PBEsol": 205.44}], "agreement": {"margin": 0.1, "all methods": {"on_each_member's_sign": {"agree": 2, "disagree": 0}, "on_each_pair's_order": {"agree": 1, "disagree": 0}}, "HSE06 against r²SCAN": {"on_each_member's_sign": {"agree": 2, "disagree": 0}, "on_each_pair's_order": {"agree": 1, "disagree": 0}, "mean_difference": -0.055, "mean_absolute_difference_as_percent_of_the_mean_size": 0.0, "mean_absolute_difference_in_changes_between_members_as_percent_of_their_mean_size": 1.5}, "PBEsol against r²SCAN": {"on_each_member's_sign": {"agree": 2, "disagree": 0}, "on_each_pair's_order": {"agree": 1, "disagree": 0}, "mean_difference": 0.0, "mean_absolute_difference_as_percent_of_the_mean_size": 0.0, "mean_absolute_difference_in_changes_between_members_as_percent_of_their_mean_size": 5.0}}}]}